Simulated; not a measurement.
{"formula": "Bi2MgHfO6", "space_group": "R3", "property": "band gap under pressure", "method": {"name": "r²SCAN, from cells of slightly less and more volume with the shape and atoms relaxed, at 0 K", "program": "dft", "known_error": "In our tests of r²SCAN on nine mostly stiff crystals without moments, the gap's dE/d ln V was on average 1.0 eV from the measured one and its dE/dP 7 meV per GPa, though a soft crystal's error per GPa can be many times that."}, "notes": ["The slopes leave out spin–orbit coupling, which can change them.", "The remaining notes are on the crystal's structure and ground state.", "With spin–orbit coupling a gap in r²SCAN is usually too narrow, so it needn't be nearer the real one than the gap without."], "caution": "Some of these results are doubtful; see the notes after them.", "structure": {"cell": {"a": 5.723, "c": 14.336}, "sites": [["Bi", "3a", 0, 0, 0], ["Bi", "3a", 0, 0, 0.4974], ["Mg", "3a", 0, 0, 0.7142], ["Hf", "3a", 0, 0, 0.2148], ["O", "9b", 0.0991, 0.3613, 0.7781], ["O", "9b", 0.1048, 0.7502, 0.2783]], "relaxed_in": "r²SCAN", "starting_structure": "a guess, made by putting other elements into a known structure and scaling its cell"}, "values": {"gap_slope_with_pressure_meV_per_GPa": -0.5, "gap_slope_with_log_volume_eV": 0.05, "least_direct_gap_slope_with_log_volume_eV": 1.83, "hydrostatic_bulk_modulus_GPa": 83.8}, "ground_state": {"method": "r²SCAN", "program": "dft", "energy_above_hull_meV_per_atom": 39, "band_gap_eV": 3.54, "band_gap_with_spin_orbit_eV": 3.07, "magnetic_order": "none"}, "notes_on_the_results": {"notes": ["With 2% less and more volume (steps of 0.02 in ln V), and the shape and atoms relaxed, the pressure changes by +1.84 and −1.51 GPa, which is a bulk modulus of 83.8 GPa. Each 1% of volume changes a by 0.25% and c by 0.51%.", "The r²SCAN gap changes by 0 meV when squeezed and by +2 meV when stretched, so dE/d ln V is 0.05 eV and dE/dP is −0.5 meV per GPa. The two sides differ, so that slope is rough.", "The least direct gap changes by −36 meV when squeezed and by +38 meV when stretched, so its dE/d ln V is 1.83 eV and its dE/dP is −21.9 meV per GPa.", "A slope of under 1 eV in the volume is within the method's error, so even its sign is unsure.", "The remaining notes are on the crystal's structure and ground state.", "Without spin–orbit coupling, a wide gap in r²SCAN of an oxide of Bi is typically within about 10% of the measured edge of absorption."]}, "run_times": {"this_property": ["r²SCAN relaxation in a fixed cell, 5 runs (10 atoms, 7×7×7 k-mesh): from 7 s (1 step) to 23 s (6 steps) on 16 vCPUs (AMD EPYC), summing to 81 s.", "r²SCAN single point with band energies, 3 runs (10 atoms, 4×4×4 k-mesh, bands at 46 k-points): 11 to 13 s each on 4 vCPUs (AMD EPYC), summing to 35 s.", "Together these used 24 vCPU-minutes."]}}